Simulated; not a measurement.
{"formula": "KVO(PO4)", "space_group": "P2_12_12_1", "property": "electric field gradients and quadrupole couplings", "method": {"name": "r²SCAN+U (U = 1 eV on V)", "program": "dft", "known_error": "In our tests on 74 crystals, none a known magnet or with a U, 83 quadrupole couplings lay typically 10% from the measured ones, but small ones can be far off, and in four salts with nearly degenerate d orbitals Fe's Mössbauer splittings were mostly 1.6 to 3 times too large."}, "notes": ["The gradients are for atoms at rest. Vzz is the tensor's principal value of largest size. A coupling is the size of eQVzz/h, for the isotope's tabulated quadrupole moment Q (Stone, IAEA, INDC(NDS)-0833, 2021). A site's number counts its element's sites in the structure's order.", "The gradients are those of the magnetic state, whose order, uneven filling of the orbitals or slight distortion can give a site a gradient or an asymmetry that the structure's symmetry forbids. Where it makes a site's atoms differ, the largest is given. An NQR line leaves out the hyperfine field of that order, which would split it.", "The remaining notes are on the crystal's structure and ground state.", "r²SCAN+U can choose the wrong magnetic order, or give one to a crystal that really has none.", "A U can give moments to a compound with one d electron that really has none, as it does the metal SrVO₃, and VO₂, whose ions really pair."], "caution": "The crystal's structure or ground state is in some doubt; see the notes after the results.", "structure": {"cell": {"a": 7.327, "b": 7.65, "c": 8.369}, "sites": [["K", "4a", 0.1163, 0.0366, 0.2399], ["V", "4a", 0.1165, 0.4452, 0.8842], ["P", "4a", 0.1226, 0.3122, 0.5956], ["O", "4a", 0.0305, 0.9119, 0.814], ["O", "4a", 0.0673, 0.1249, 0.5564], ["O", "4a", 0.0836, 0.3075, 0.0243], ["O", "4a", 0.1775, 0.402, 0.4388], ["O", "4a", 0.2233, 0.6773, 0.2226]], "relaxed_in": "r²SCAN+U (U = 1 eV on V)", "starting_structure": "a calculated one from the Materials Project"}, "values": {"sites": {"K": {"Vzz_1e21_V_per_m2": -1.59, "asymmetry": 0.13, "isotope": "39K", "quadrupole_coupling_size_MHz": 2.32, "highest_NQR_line_MHz": 1.16}, "V": {"Vzz_1e21_V_per_m2": 6.48, "asymmetry": 0.14, "Vzz_axis": "towards a neighbouring O", "isotope": "51V", "quadrupole_coupling_size_MHz": 8.14, "highest_NQR_line_MHz": 1.74}, "P": {"Vzz_1e21_V_per_m2": 1.38, "asymmetry": 0.18}, "O1": {"Vzz_1e21_V_per_m2": 6.78, "asymmetry": 0.59, "isotope": "17O", "quadrupole_coupling_size_MHz": 4.2, "highest_NQR_line_MHz": 1.19}, "O2": {"Vzz_1e21_V_per_m2": 9.53, "asymmetry": 0.28, "isotope": "17O", "quadrupole_coupling_size_MHz": 5.9, "highest_NQR_line_MHz": 1.74}, "O3": {"Vzz_1e21_V_per_m2": -0.92, "asymmetry": 0.25, "isotope": "17O", "quadrupole_coupling_size_MHz": 0.57, "highest_NQR_line_MHz": 0.169}, "O4": {"Vzz_1e21_V_per_m2": 9.18, "asymmetry": 0.3, "isotope": "17O", "quadrupole_coupling_size_MHz": 5.68, "highest_NQR_line_MHz": 1.68}, "O5": {"Vzz_1e21_V_per_m2": 7.0, "asymmetry": 0.67, "isotope": "17O", "quadrupole_coupling_size_MHz": 4.33, "highest_NQR_line_MHz": 1.21}}}, "ground_state": {"method": "r²SCAN+U", "program": "dft", "energy_above_hull_meV_per_atom": 26, "magnetic_order": "ferromagnetic", "kind_of_order_is_decided_in_this_method": false}, "notes_on_the_results": {"notes": ["Among the atoms of V, Vzz lies along 4 different directions.", "By Löwdin's projections, V's d orbitals hold 3.26 electrons, and dxy + dx²−y² − (dxz + dyz)/2 − dz² is +0.27, with z along the axis of Vzz. These counts move charge from anions to cations, so they compare only between sites with like neighbours, and to about 0.03 electron. A positive imbalance makes Vzz more positive, but uneven p orbitals, which aren't counted, often outweigh it.", "The remaining notes are on the crystal's structure and ground state.", "The crystal lies 26 meV per atom above another structure of this formula, a measured one (COD 1001464) in space group Pna2_1.", "The magnetic order is undecided, since the lowest states are too close to rank with confidence.", "The gap depends on the order: in r²SCAN+U and on the same k-points, another state, with opposed spins and no net moment, has a gap that is 0.08 eV wider.", "The electrons with a U may settle in several states, and this is the lowest that a search found in this cell."]}, "run_times": {"this_property": ["r²SCAN+U single point with electric field gradients (32 atoms, 96 k-points, spin-polarised): 75 s on 16 vCPUs (AMD EPYC).", "r²SCAN+U single point (32 atoms, 96 k-points, spin-polarised): 81 s on 16 vCPUs (AMD EPYC).", "Together these used 42 vCPU-minutes."]}}